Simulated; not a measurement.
{"formula": "LiPb2Br6", "space_group": "Pnnm", "property": "orbital make-up of the electronic states", "method": {"name": "r²SCAN+rVV10, with Löwdin's projections of the states", "program": "our DFT code", "known_error": "In our tests on 61 crystals, our DFT code and VASP agreed within 0.05 eV on a centre and 1 point on a share nine times in ten, but another choice of orbitals often changes a share by 10 to 60% of itself, and typically moves a centre by 0.1 eV, or by 0.3 for an early metal's d and 0.7 for a metal's p."}, "notes": ["Our DFT code projects the states on free atoms' orbitals, made orthogonal by Löwdin's method, and our own script averages over energy, so counts and shares are approximate.", "A shell's centre is the mean energy of the middle 80% of its filled states, over all its element's atoms, and its marks are the means around their 10% and 90% points. Its count includes its share of the bonds, so a formally empty shell has one too.", "Energies are from the Fermi level, and states are counted down to −17 eV. A shell may have gaps between its marks, so its centre is a mean and needn't be a level. Weight in a distant band can pull a mark far out, and the centre too.", "Densities of states are of both spins, and are converged to about 5%, except beside narrow peaks and in dips. Those at the Fermi level are averaged over about 0.1 eV, so beside a steep edge they take in its tail.", "The rest of the states lies in shells that aren't named, such as most elements' outer s, or in no orbital, as between the atoms. Most metals' empty p shells aren't projected on, so their neighbours' counts and shares take in part of that weight.", "These states are calculated without spin–orbit coupling, which would split Br 4p and Pb 6p."], "caution": "The crystal's structure or ground state is in some doubt; see the notes after the results.", "structure": {"cell": {"a": 6.569, "b": 7.1, "c": 12.211}, "sites": [["Li", "2a", 0, 0, 0], ["Pb", "4f", 0, 0.5, 0.1724], ["Br", "4g", 0.242, 0.3125, 0], ["Br", "8h", 0.2503, 0.8375, 0.1525]], "relaxed_in": "r²SCAN+rVV10", "starting_structure": "a calculated one from the Alexandria database"}, "values": {"filled_shells": {"Pb 6s": {"electrons_per_atom": 1.9, "centre_eV": -6.68, "lower_mark_eV": -8.7, "upper_mark_eV": -0.6}, "Pb 6p": {"electrons_per_atom": 1.5, "centre_eV": null, "lower_mark_eV": null, "upper_mark_eV": -1.8}, "Br 4p": {"electrons_per_atom": 5.4, "centre_eV": -1.76, "lower_mark_eV": -3.3, "upper_mark_eV": -0.7}}, "states_at_the_fermi_level_per_eV_per_atom": 0.68, "mean_states_per_eV_per_atom_in_ranges_from_the_fermi_level": {"−1.5 to 0 eV": 1.14, "−0.3 to 0 eV": 0.66, "0 to 0.3 eV": 0.34, "0 to 1.5 eV": 0.074}, "shares_at_the_fermi_level_percent": {"Br 4p": 77, "Pb 6s": 21, "Pb 6p": 1, "the rest": 1}, "states_at_the_fermi_level_per_eV_per_atom_of_its_element": {"Pb 6s": 0.63, "Pb 6p": 0.033, "Br 4p": 0.78}}, "ground_state": {"method": "r²SCAN+rVV10", "program": "our DFT code", "energy_above_hull_meV_per_atom": 84, "magnetic_order": "none"}, "notes_on_the_results": {"notes": ["Part of Pb 6p lies far down, among the s bands, which pull its lower mark down to −14.1 eV, and can pull its centre too, which comes out at −4.32 eV, so neither is given as a value.", "Within 1.5 eV of the Fermi level the density of states, per eV and atom and averaged over about 0.1 eV, is highest (2.33) at −0.95 eV. It stays above half of that from −2.08 to −0.83 eV, which reaches beyond those 1.5 eV. Within 1.5 eV of the Fermi level it is lowest (0.000) at the upper end of that range.", "The remaining notes are on the crystal's structure and ground state.", "In our runs, under 1% of the halogen-rich crystals that began from a measured structure were metals without moments. So the real crystal may distort, split its valences or take moments, and have a gap, though HSE06 seldom opened one in such a metal's own structure."]}, "run_times": {"this_property": ["Our DFT code, r²SCAN+rVV10 single point with density of states (18 atoms, 90 k-points, 600-point k-mesh for the density of states): 78 s on 16 vCPUs (Intel Xeon)."]}}